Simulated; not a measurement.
{"film": "hydrogenated amorphous silicon carbide (SiC:H) with 42% H", "gas": "H₂", "bond": "Si–H", "reaction": "Si–H + H₂ → Si–H + H₂, an exchange, whose energy is zero unless the film ends in another form", "method": "Plane-wave PAW DFT in VASP 6.6.1, at Γ, in fixed periodic cells with one molecule and no spin. The learned potential PET-MAD, with D3(BJ), proposed paths from each bond's roomiest sides, chose the bonds that DFT repeats, and chose the optimiser's steps. r²SCAN+rVV10 converged every minimum and saddle on its own forces at 400 eV, and relaxed down both sides of each saddle. Vibrations, and the energies that an outcome or a doubt quotes, are also at those settings. The other energies are single points at those structures, at 600 eV and with harder PAW datasets for most non-metals, in r²SCAN+rVV10, r²SCAN, rev-vdW-DF2 and PBE0-D3(BJ), of which the last three may prefer other structures. The top and the products were also tried as a triplet and with opposed spins, in r²SCAN+rVV10.", "cells": "The film is modelled by 5 periodic cells, with no surface, which were chosen from 12 for a low energy and a wide gap. Each was built from chosen groups, with no dangling bond, by Wooten, Winer and Weaire's bond switching on our own rough springs, at a chosen 1.95 g/cm³, so its chemistry is assumed, and a deposited film has more defects. The learned potential PET-MAD-S 1.6 then relaxed each, with or without a brief anneal, and kept whichever of 70 or more local disturbances lowered it, and r²SCAN+rVV10 relaxed it to zero stress. This record uses 3 of them, with their atoms relaxed again in VASP.", "atoms_in_a_cell": {"Si": 40, "C": 44, "H": 60}, "check_against_measurements": "These reactions missed our check against the literature, which is thin, and covers only H₂O and H₂ at Si–O, Ge–O, Si–Si and Si–N. With zero-point energies, r²SCAN+rVV10's lowest energies of reaction were 0.5 to 1.6 eV under four measured enthalpies, in silica, a sodium silicate and amorphous silicon, with one sign right. That mean error of 1.1 eV, or 530% of their size, misses both our first mark of 35% and the looser 0.3 eV that replaced it. Looking afterwards, we found each measured value between our lowest and typical ones, so these quickly made cells' most strained bonds are probably weaker than those that such measurements see. Only two of three measured orders were right, as H₂ came out harder to free from silicon than from its nitride. Two barriers met their mark of 25% on average, which says little: H₂'s release from silicon was 36% too high, and SiO₂'s typical barrier for H₂O matched a value that a model only extrapolates from the growth of cracks.", "known_errors": "In 14 such reactions of small molecules, all four functionals put the top too low against CCSD(T), by 0.16 to 0.23 eV on average (12 to 18%). So their agreement doesn't bound the error, and a rate may be 10³ to 10⁴ times too high at 25 °C, though tunnelling would raise the true one. Their energies of reaction were 0.03 to 0.05 eV off (4 to 8%). At 26 bonds in films, none of them a sulphide or selenide, our second DFT code agreed in r²SCAN+rVV10 to about 0.01 eV (1 to 2%). So did a 2×2×2 mesh, but for In₂O₃ and silicon's Si–Si, where it was 0.05 to 0.08 eV higher (3 to 13%). The search can miss the molecule's lowest pose near a bond, which leaves a barrier too low. The rest is by the learned potential. In a cell twice as wide, tops moved by 0.05 eV on average (3%) and products by 0.08 eV (13%), mostly down. The choice of random bonds leaves a typical value unsure by about 0.2 eV (11% of a top, and 27% of an energy of reaction), and a lowest value depends on these cells' few most strained bonds. In eight cases of silicon's compounds with no metal, a search with twice the effort moved no lowest or median top or energy of reaction by over 0.07 eV (7% of their mean size).", "definitions": "The molecule H–Y splits across one of the film's bonds M–X, to give M–Y and X–H. Here M is Si, X is H, and Y is the molecule's other H. Energies over the free gas include the strain of making room in a cell of fixed volume, which a surface would spare, and which can outweigh the bonds' own energies in a dense film or for a large molecule. The molecule reacts alone, inside the film. A second molecule, a surface, a charge or a radical can lower the barrier greatly. Other reactions, as where H goes to an atom that isn't bonded to M, weren't searched, and may be easier or end lower. These products too may lie lower once they have moved further apart. The top is the path's highest saddle, and the barrier counts from the lowest minimum found before it, which is usually the intact molecule near the bond or bound to M. Its way through the film to that minimum isn't included, and may be the slower step. The potential also proposed other forms of the molecule and of the products near the path's two ends, and the ways between those and the path weren't followed. The energy of reaction is that of the products' lowest form found, with the molecule that leaves taken to the gas. Where the film relaxed lower once the gas was taken away, energies count from that. Rates are for one bond, by harmonic transition-state theory, with no tunnelling or back reaction. Only the molecule, M, X and X's own H vibrate, none more softly than 60 cm⁻¹. A prefactor goes with the barrier as given, and so holds the zero-point term. The rate at 1 bar is the rate once there times the chance that a molecule is there, in equilibrium with an ideal gas, and free energies have each gas at 1 bar. The film needn't last at these temperatures.", "search": "The cells have 54 such bonds. The potential searched 24 at random, and 24 more whose tops or products were their cell's lowest in a quicker look at the rest. At the random ones it found a saddle at 23 and the molecule splitting at another bond first at 1. Those counts aren't DFT's.", "summary_eV": {"the lowest top over the free gas": {"r²SCAN+rVV10": 2.26, "r²SCAN": 2.37, "rev-vdW-DF2": 2.26, "PBE0-D3(BJ)": 2.28}, "the barrier at the bond with the lowest top": {"r²SCAN+rVV10": 2.29, "r²SCAN": 2.3, "rev-vdW-DF2": 2.27, "PBE0-D3(BJ)": 2.35}, "the lowest energy of reaction": {"r²SCAN+rVV10": 0.0, "r²SCAN": 0.0, "rev-vdW-DF2": 0.0, "PBE0-D3(BJ)": 0.0, "note": "This is an exchange, so its energy is only that of the film's ending in another form."}, "a typical top over the free gas": {"r²SCAN+rVV10": 2.68, "r²SCAN": 2.78, "rev-vdW-DF2": 2.69, "PBE0-D3(BJ)": 2.64, "note": "It's over 3 bonds."}, "a typical barrier": {"r²SCAN+rVV10": 2.53, "r²SCAN": 2.54, "rev-vdW-DF2": 2.52, "PBE0-D3(BJ)": 2.56, "note": "It's over 3 bonds."}, "a typical energy of reaction": {"r²SCAN+rVV10": 0.0, "r²SCAN": 0.0, "rev-vdW-DF2": 0.0, "PBE0-D3(BJ)": 0.0, "note": "It's over 3 bonds. This is an exchange, so its energy is only that of the film's ending in another form."}}, "methods_agree_on": {"the order of the bonds' tops": true, "the order of their energies of reaction": true}, "bonds": [{"cell": 1, "atoms_M_and_X": [1, 90], "chosen_for": "being typical", "outcome": "The path has one saddle.", "over_the_free_gas_and_the_bare_film_eV": {"before the top": {"r²SCAN+rVV10": 0.09, "r²SCAN": 0.18, "rev-vdW-DF2": 0.11, "PBE0-D3(BJ)": 0.02}, "top": {"r²SCAN+rVV10": 2.79, "r²SCAN": 2.89, "rev-vdW-DF2": 2.78, "PBE0-D3(BJ)": 2.74}, "products": {"r²SCAN+rVV10": 0.0, "r²SCAN": 0.0, "rev-vdW-DF2": 0.0, "PBE0-D3(BJ)": 0.0}}, "barrier_eV": {"r²SCAN+rVV10": 2.7, "r²SCAN": 2.71, "rev-vdW-DF2": 2.67, "PBE0-D3(BJ)": 2.73}, "r²SCAN+rVV10": {"zero-point_energies_to_add_eV": {"before the top": 0.08, "top": 0.11, "products": 0.0}, "top's_imaginary_wavenumber_with_the_rest_of_the_film_held_per_cm": 1226, "bare_film": {"M's_neighbours_Å": "H 1.48, C 1.84, C 1.88, C 1.95", "X's_neighbours_Å": "Si 1.48", "distances_Å": {"M–X": 1.48}, "Bader_charges": {"M": 2.71, "X": -0.67}, "gap_at_Γ_eV": {"r²SCAN+rVV10": 3.16, "PBE0-D3(BJ)": 4.57}}, "before the top": {"distances_Å": {"M–X": 1.48, "M–Y": 3.78, "Y–H": 0.75, "X–H": 2.47}, "Bader_charges": {"M": 2.71, "X": -0.67, "Y": 0.01, "H": -0.03}, "Y's_neighbours_Å": "H 0.75", "gap_at_Γ_eV": {"r²SCAN+rVV10": 3.14, "PBE0-D3(BJ)": 4.55}}, "top": {"distances_Å": {"M–X": 1.74, "M–Y": 1.71, "Y–H": 1.18, "X–H": 0.94}, "Bader_charges": {"M": 2.74, "X": -0.33, "Y": -0.53, "H": 0.06}, "other_bonds_changed": {"made": {"Si(M)–H(H)": 1}}, "gap_at_Γ_eV": {"r²SCAN+rVV10": 2.97, "PBE0-D3(BJ)": 4.38}}, "products": {"distances_Å": {"M–Y": 1.48}, "Bader_charges": {"M": 2.71, "Y": -0.67}, "Y's_neighbours_Å": "Si 1.48", "gap_at_Γ_eV": {"r²SCAN+rVV10": 3.15, "PBE0-D3(BJ)": 4.57}}, "atoms_about_M_at_the_top_Å": "Si(M) 0.00 0.00 0.00; H(H) 0.34 -0.78 -1.40; H(Y) -0.75 -0.35 -1.49; H(X) 1.16 -0.88 -0.96; C 0.37 1.74 -0.45; C 1.33 -0.02 1.42; C -1.75 -0.54 0.69; H -2.31 -0.06 -0.15; H -0.19 2.04 -1.35; H 1.55 -1.04 1.75; H 0.04 0.86 -2.71; H 2.04 -2.04 0.23; Si 0.27 0.59 2.85; Si -0.62 2.78 0.77; H -0.15 -2.54 -1.83; H 3.10 -0.31 -1.40; Si 0.29 -3.48 -0.76; C 1.97 -3.09 -0.06; C 3.02 0.59 -2.04; H -2.67 -2.30 -1.15; C 0.54 1.14 -3.65; Si 2.12 0.04 -3.64; H 2.71 -3.25 -0.85; H 1.21 -2.41 -3.69; H 2.77 -2.26 -2.94", "rates": {"25 °C": {"log10_prefactor_per_s": 11.1, "log10_rate_once_there_per_s": -34.5, "log10_rate_at_1_bar_per_s": -41.4, "its_range_over_the_methods": [-43.3, -40.7], "free_energy_of_reaction_eV": 0.0}, "400 °C": {"log10_prefactor_per_s": 10.9, "log10_rate_once_there_per_s": -9.3, "log10_rate_at_1_bar_per_s": -14.8, "its_range_over_the_methods": [-15.6, -14.5], "free_energy_of_reaction_eV": 0.0}, "900 °C": {"log10_prefactor_per_s": 10.7, "log10_rate_once_there_per_s": -0.9, "log10_rate_at_1_bar_per_s": -5.7, "its_range_over_the_methods": [-6.2, -5.5], "free_energy_of_reaction_eV": 0.0}}}}, {"cell": 1, "atoms_M_and_X": [22, 95], "chosen_for": "being typical", "outcome": "The path has one saddle.", "over_the_free_gas_and_the_bare_film_eV": {"before the top": {"r²SCAN+rVV10": -0.11, "r²SCAN": 0.01, "rev-vdW-DF2": -0.1, "PBE0-D3(BJ)": -0.14}, "top": {"r²SCAN+rVV10": 2.7, "r²SCAN": 2.79, "rev-vdW-DF2": 2.71, "PBE0-D3(BJ)": 2.63}, "products": {"r²SCAN+rVV10": 0.0, "r²SCAN": 0.0, "rev-vdW-DF2": 0.0, "PBE0-D3(BJ)": 0.0}}, "barrier_eV": {"r²SCAN+rVV10": 2.8, "r²SCAN": 2.79, "rev-vdW-DF2": 2.82, "PBE0-D3(BJ)": 2.77}, "r²SCAN+rVV10": {"zero-point_energies_to_add_eV": {"before the top": 0.06, "top": 0.11, "products": 0.0}, "top's_imaginary_wavenumber_with_the_rest_of_the_film_held_per_cm": 1240, "bare_film": {"M's_neighbours_Å": "H 1.48, C 1.85, C 1.87, C 1.89", "X's_neighbours_Å": "Si 1.48", "distances_Å": {"M–X": 1.48}, "Bader_charges": {"M": 2.75, "X": -0.66}, "gap_at_Γ_eV": {"r²SCAN+rVV10": 3.16, "PBE0-D3(BJ)": 4.57}}, "before the top": {"distances_Å": {"M–X": 1.48, "M–Y": 4.01, "Y–H": 0.75, "X–H": 3.65}, "Bader_charges": {"M": 2.75, "X": -0.66, "Y": 0.0, "H": -0.01}, "Y's_neighbours_Å": "H 0.75", "gap_at_Γ_eV": {"r²SCAN+rVV10": 3.17, "PBE0-D3(BJ)": 4.57}}, "top": {"distances_Å": {"M–X": 1.75, "M–Y": 1.64, "Y–H": 1.14, "X–H": 0.97}, "Bader_charges": {"M": 2.81, "X": -0.34, "Y": -0.51, "H": 0.06}, "other_bonds_changed": {"made": {"Si(M)–H(H)": 1}}, "gap_at_Γ_eV": {"r²SCAN+rVV10": 3.08, "PBE0-D3(BJ)": 4.5}}, "products": {"distances_Å": {"M–Y": 1.48}, "Bader_charges": {"M": 2.75, "Y": -0.66}, "Y's_neighbours_Å": "Si 1.48", "gap_at_Γ_eV": {"r²SCAN+rVV10": 3.16, "PBE0-D3(BJ)": 4.57}}, "atoms_about_M_at_the_top_Å": "Si(M) 0.00 0.00 0.00; H(H) -0.34 0.80 -1.36; H(Y) 0.64 0.23 -1.49; H(X) -1.14 1.01 -0.85; C -0.35 -1.75 -0.39; C 1.61 0.50 0.81; C -1.30 -0.02 1.47; H 2.40 0.43 0.06; H 1.59 1.54 1.13; H 0.20 2.60 -0.16; Si -1.41 -1.88 1.17; Si -2.64 1.24 1.15; H -3.06 1.26 -0.29; H 0.92 1.21 -3.01; H -2.37 -0.20 -2.42; H 2.40 1.27 -2.13; C 1.90 1.71 -3.00; H 0.36 -0.38 -4.08", "rates": {"25 °C": {"log10_prefactor_per_s": 10.5, "log10_rate_once_there_per_s": -36.9, "log10_rate_at_1_bar_per_s": -39.9, "its_range_over_the_methods": [-41.5, -38.8], "free_energy_of_reaction_eV": 0.0}, "400 °C": {"log10_prefactor_per_s": 10.4, "log10_rate_once_there_per_s": -10.6, "log10_rate_at_1_bar_per_s": -14.0, "its_range_over_the_methods": [-14.7, -13.5], "free_energy_of_reaction_eV": 0.0}, "900 °C": {"log10_prefactor_per_s": 10.2, "log10_rate_once_there_per_s": -1.8, "log10_rate_at_1_bar_per_s": -5.2, "its_range_over_the_methods": [-5.6, -4.9], "free_energy_of_reaction_eV": 0.0}}}}, {"cell": 2, "atoms_M_and_X": [2, 97], "chosen_for": "a low top", "outcome": "The path has one saddle.", "over_the_free_gas_and_the_bare_film_eV": {"before the top": {"r²SCAN+rVV10": 0.0, "r²SCAN": 0.11, "rev-vdW-DF2": 0.02, "PBE0-D3(BJ)": -0.04}, "top": {"r²SCAN+rVV10": 2.3, "r²SCAN": 2.41, "rev-vdW-DF2": 2.3, "PBE0-D3(BJ)": 2.32}, "products": {"r²SCAN+rVV10": 0.0, "r²SCAN": 0.0, "rev-vdW-DF2": 0.0, "PBE0-D3(BJ)": 0.0}}, "barrier_eV": {"r²SCAN+rVV10": 2.3, "r²SCAN": 2.31, "rev-vdW-DF2": 2.28, "PBE0-D3(BJ)": 2.36}, "r²SCAN+rVV10": {"zero-point_energies_to_add_eV": {"before the top": 0.09, "top": 0.11, "products": 0.0}, "top's_imaginary_wavenumber_with_the_rest_of_the_film_held_per_cm": 1345, "bare_film": {"M's_neighbours_Å": "H 1.47, C 1.89, C 1.90, C 1.91", "X's_neighbours_Å": "Si 1.47", "distances_Å": {"M–X": 1.47}, "Bader_charges": {"M": 2.72, "X": -0.67}, "gap_at_Γ_eV": {"r²SCAN+rVV10": 3.07, "PBE0-D3(BJ)": 4.47}}, "before the top": {"distances_Å": {"M–X": 1.47, "M–Y": 3.87, "Y–H": 0.75, "X–H": 3.1}, "Bader_charges": {"M": 2.72, "X": -0.67, "Y": 0.0, "H": -0.01}, "Y's_neighbours_Å": "H 0.75", "gap_at_Γ_eV": {"r²SCAN+rVV10": 3.08, "PBE0-D3(BJ)": 4.47}}, "top": {"distances_Å": {"M–X": 1.72, "M–Y": 1.76, "Y–H": 1.08, "X–H": 1.02}, "Bader_charges": {"M": 2.74, "X": -0.4, "Y": -0.44, "H": 0.07}, "other_bonds_changed": {"made": {"Si(M)–H(H)": 1}}, "gap_at_Γ_eV": {"r²SCAN+rVV10": 3.04, "PBE0-D3(BJ)": 4.44}}, "products": {"distances_Å": {"M–Y": 1.47}, "Bader_charges": {"M": 2.72, "Y": -0.67}, "Y's_neighbours_Å": "Si 1.47", "gap_at_Γ_eV": {"r²SCAN+rVV10": 3.07, "PBE0-D3(BJ)": 4.47}}, "atoms_about_M_at_the_top_Å": "Si(M) 0.00 0.00 0.00; H(H) -0.63 1.43 0.47; H(X) -0.81 0.83 1.27; H(Y) -0.29 1.65 -0.53; C -1.75 -0.52 -0.48; C 0.56 -1.34 1.25; C 1.56 0.01 -1.18; H 1.42 0.91 1.60; H -2.22 -0.73 0.49; H 0.37 -2.28 0.71; H 1.24 0.68 -2.00; H -2.29 0.34 -0.90; H 1.64 -1.29 1.40; H 0.48 2.39 1.47; Si 1.47 -1.75 -1.91; C 1.26 1.89 2.06; Si -0.34 -1.37 2.89; H -0.45 0.31 -3.17; H -1.70 -0.82 2.62; H 1.23 3.57 -0.71; H -2.99 2.23 1.27; Si 0.50 1.53 3.77; H -1.82 3.43 1.80; H -2.23 3.62 -0.71; H -0.90 2.03 3.82; H -0.31 3.93 -2.22", "rates": {"25 °C": {"log10_prefactor_per_s": 11.9, "log10_rate_once_there_per_s": -26.9, "log10_rate_at_1_bar_per_s": -33.2, "its_range_over_the_methods": [-35.1, -33.2], "free_energy_of_reaction_eV": 0.0}, "400 °C": {"log10_prefactor_per_s": 11.7, "log10_rate_once_there_per_s": -5.5, "log10_rate_at_1_bar_per_s": -11.1, "its_range_over_the_methods": [-12.0, -11.1], "free_energy_of_reaction_eV": 0.0}, "900 °C": {"log10_prefactor_per_s": 11.5, "log10_rate_once_there_per_s": 1.6, "log10_rate_at_1_bar_per_s": -3.6, "its_range_over_the_methods": [-4.1, -3.6], "free_energy_of_reaction_eV": 0.0}}}}, {"cell": 2, "atoms_M_and_X": [15, 87], "chosen_for": "a low top", "outcome": "The path has one saddle.", "over_the_free_gas_and_the_bare_film_eV": {"before the top": {"r²SCAN+rVV10": -0.03, "r²SCAN": 0.08, "rev-vdW-DF2": -0.01, "PBE0-D3(BJ)": -0.06}, "top": {"r²SCAN+rVV10": 2.26, "r²SCAN": 2.37, "rev-vdW-DF2": 2.26, "PBE0-D3(BJ)": 2.28}, "products": {"r²SCAN+rVV10": 0.0, "r²SCAN": 0.0, "rev-vdW-DF2": 0.0, "PBE0-D3(BJ)": 0.0}}, "barrier_eV": {"r²SCAN+rVV10": 2.29, "r²SCAN": 2.3, "rev-vdW-DF2": 2.27, "PBE0-D3(BJ)": 2.35}, "r²SCAN+rVV10": {"zero-point_energies_to_add_eV": {"before the top": 0.09, "top": 0.09, "products": 0.0}, "top's_imaginary_wavenumber_with_the_rest_of_the_film_held_per_cm": 1237, "bare_film": {"M's_neighbours_Å": "H 1.49, C 1.86, C 1.92, C 1.92", "X's_neighbours_Å": "Si 1.49", "distances_Å": {"M–X": 1.49}, "Bader_charges": {"M": 2.71, "X": -0.67}, "gap_at_Γ_eV": {"r²SCAN+rVV10": 3.07, "PBE0-D3(BJ)": 4.47}}, "before the top": {"distances_Å": {"M–X": 1.49, "M–Y": 3.29, "Y–H": 0.75, "X–H": 2.18}, "Bader_charges": {"M": 2.71, "X": -0.67, "Y": 0.0, "H": -0.01}, "Y's_neighbours_Å": "H 0.75", "gap_at_Γ_eV": {"r²SCAN+rVV10": 3.07, "PBE0-D3(BJ)": 4.47}}, "top": {"distances_Å": {"M–X": 1.75, "M–Y": 1.73, "Y–H": 1.17, "X–H": 0.97}, "Bader_charges": {"M": 2.77, "X": -0.33, "Y": -0.51, "H": 0.06}, "other_bonds_changed": {"made": {"Si(M)–H(H)": 1}}, "gap_at_Γ_eV": {"r²SCAN+rVV10": 3.07, "PBE0-D3(BJ)": 4.47}}, "products": {"distances_Å": {"M–Y": 1.49}, "Bader_charges": {"M": 2.71, "Y": -0.67}, "Y's_neighbours_Å": "Si 1.49", "gap_at_Γ_eV": {"r²SCAN+rVV10": 3.07, "PBE0-D3(BJ)": 4.47}}, "atoms_about_M_at_the_top_Å": "Si(M) 0.00 0.00 0.00; H(H) -1.20 -0.81 -0.78; H(Y) -0.35 -1.59 -0.58; H(X) -1.57 0.09 -0.76; C -0.20 1.83 0.46; C 1.31 0.19 -1.38; C 0.11 -0.71 1.78; H -0.50 0.02 2.34; H -0.61 2.42 -0.36; H -0.83 1.97 1.34; H 1.22 -0.59 -2.14; H -0.41 -1.66 1.91; H -2.44 0.14 1.25; C 2.47 0.77 1.28; Si 2.89 -0.08 -0.41; Si 1.53 2.38 0.83; H -0.90 -1.28 -2.92; H 0.69 -2.88 1.57; H -2.52 -1.42 -2.24; C -1.95 -1.47 -3.18; H 1.71 -3.62 -1.35; H -2.43 -3.56 -0.77", "rates": {"25 °C": {"log10_prefactor_per_s": 12.2, "log10_rate_once_there_per_s": -26.4, "log10_rate_at_1_bar_per_s": -32.0, "its_range_over_the_methods": [-34.0, -32.0], "free_energy_of_reaction_eV": 0.0}, "400 °C": {"log10_prefactor_per_s": 11.9, "log10_rate_once_there_per_s": -5.2, "log10_rate_at_1_bar_per_s": -10.5, "its_range_over_the_methods": [-11.4, -10.5], "free_energy_of_reaction_eV": 0.0}, "900 °C": {"log10_prefactor_per_s": 11.6, "log10_rate_once_there_per_s": 1.8, "log10_rate_at_1_bar_per_s": -3.2, "its_range_over_the_methods": [-3.7, -3.2], "free_energy_of_reaction_eV": 0.0}}}}, {"cell": 3, "atoms_M_and_X": [9, 100], "chosen_for": "low products", "outcome": "The path has one saddle.", "over_the_free_gas_and_the_bare_film_eV": {"before the top": {"r²SCAN+rVV10": -0.08, "r²SCAN": 0.01, "rev-vdW-DF2": -0.09, "PBE0-D3(BJ)": -0.11}, "top": {"r²SCAN+rVV10": 2.65, "r²SCAN": 2.75, "rev-vdW-DF2": 2.65, "PBE0-D3(BJ)": 2.62}, "products": {"r²SCAN+rVV10": 0.0, "r²SCAN": 0.0, "rev-vdW-DF2": 0.0, "PBE0-D3(BJ)": 0.0}}, "barrier_eV": {"r²SCAN+rVV10": 2.73, "r²SCAN": 2.73, "rev-vdW-DF2": 2.73, "PBE0-D3(BJ)": 2.73}, "r²SCAN+rVV10": {"zero-point_energies_to_add_eV": {"before the top": 0.06, "top": 0.09, "products": 0.0}, "top's_imaginary_wavenumber_with_the_rest_of_the_film_held_per_cm": 1325, "bare_film": {"M's_neighbours_Å": "H 1.50, C 1.87, C 1.91, C 1.91", "X's_neighbours_Å": "Si 1.50", "distances_Å": {"M–X": 1.5}, "Bader_charges": {"M": 2.7, "X": -0.67}, "gap_at_Γ_eV": {"r²SCAN+rVV10": 2.92, "PBE0-D3(BJ)": 4.32}}, "before the top": {"distances_Å": {"M–X": 1.5, "M–Y": 3.56, "Y–H": 0.75, "X–H": 2.4}, "Bader_charges": {"M": 2.7, "X": -0.67, "Y": -0.02, "H": 0.02}, "Y's_neighbours_Å": "H 0.75", "gap_at_Γ_eV": {"r²SCAN+rVV10": 2.93, "PBE0-D3(BJ)": 4.33}}, "top": {"distances_Å": {"M–X": 1.74, "M–Y": 1.78, "Y–H": 0.98, "X–H": 1.14}, "Bader_charges": {"M": 2.76, "X": -0.49, "Y": -0.34, "H": 0.07}, "other_bonds_changed": {"made": {"Si(M)–H(H)": 1}}, "gap_at_Γ_eV": {"r²SCAN+rVV10": 2.93, "PBE0-D3(BJ)": 4.33}}, "products": {"distances_Å": {"M–Y": 1.5}, "Bader_charges": {"M": 2.7, "Y": -0.67}, "Y's_neighbours_Å": "Si 1.50", "gap_at_Γ_eV": {"r²SCAN+rVV10": 2.92, "PBE0-D3(BJ)": 4.32}}, "atoms_about_M_at_the_top_Å": "Si(M) 0.00 0.00 0.00; H(H) 1.49 -0.68 -0.18; H(X) 1.30 -0.69 0.94; H(Y) 1.29 -0.51 -1.12; C 0.35 1.60 0.91; C -1.08 -1.42 0.67; C -0.78 0.67 -1.65; H 1.19 2.09 0.40; H -0.51 2.29 0.84; H -1.27 1.62 -1.40; H 0.03 0.90 -2.35; H 0.62 1.46 1.96; Si -0.92 -2.75 -0.67; H 0.52 -2.94 -0.81; Si -0.36 -2.17 2.29; H 2.10 -2.97 -0.48; H 3.47 -0.98 0.79; H 2.32 -0.67 2.99; H 1.42 -3.46 1.17; H 2.12 -1.53 -2.99; C 1.31 -3.10 2.20; Si 2.80 -2.06 2.72; C 4.08 -1.74 1.33", "rates": {"25 °C": {"log10_prefactor_per_s": 11.1, "log10_rate_once_there_per_s": -35.1, "log10_rate_at_1_bar_per_s": -38.5, "its_range_over_the_methods": [-40.2, -38.0], "free_energy_of_reaction_eV": 0.0}, "400 °C": {"log10_prefactor_per_s": 10.8, "log10_rate_once_there_per_s": -9.6, "log10_rate_at_1_bar_per_s": -13.3, "its_range_over_the_methods": [-14.0, -13.1], "free_energy_of_reaction_eV": 0.0}, "900 °C": {"log10_prefactor_per_s": 10.6, "log10_rate_once_there_per_s": -1.1, "log10_rate_at_1_bar_per_s": -4.7, "its_range_over_the_methods": [-5.1, -4.6], "free_energy_of_reaction_eV": 0.0}}}}, {"cell": 3, "atoms_M_and_X": [23, 91], "chosen_for": "being typical", "outcome": "The path has one saddle.", "over_the_free_gas_and_the_bare_film_eV": {"before the top": {"r²SCAN+rVV10": 0.47, "r²SCAN": 0.55, "rev-vdW-DF2": 0.51, "PBE0-D3(BJ)": 0.36}, "top": {"r²SCAN+rVV10": 2.57, "r²SCAN": 2.66, "rev-vdW-DF2": 2.57, "PBE0-D3(BJ)": 2.55}, "products": {"r²SCAN+rVV10": 0.0, "r²SCAN": 0.0, "rev-vdW-DF2": 0.0, "PBE0-D3(BJ)": 0.0}}, "barrier_eV": {"r²SCAN+rVV10": 2.1, "r²SCAN": 2.12, "rev-vdW-DF2": 2.06, "PBE0-D3(BJ)": 2.18}, "r²SCAN+rVV10": {"zero-point_energies_to_add_eV": {"before the top": 0.12, "top": 0.08, "products": 0.0}, "top's_imaginary_wavenumber_with_the_rest_of_the_film_held_per_cm": 1392, "bare_film": {"M's_neighbours_Å": "H 1.50, C 1.91, C 1.94, C 1.95", "X's_neighbours_Å": "Si 1.50", "distances_Å": {"M–X": 1.5}, "Bader_charges": {"M": 2.65, "X": -0.67}, "gap_at_Γ_eV": {"r²SCAN+rVV10": 2.92, "PBE0-D3(BJ)": 4.32}}, "before the top": {"distances_Å": {"M–X": 1.49, "M–Y": 3.38, "Y–H": 0.74, "X–H": 1.76}, "Bader_charges": {"M": 2.65, "X": -0.67, "Y": -0.04, "H": 0.01}, "Y's_neighbours_Å": "H 0.74", "gap_at_Γ_eV": {"r²SCAN+rVV10": 2.91, "PBE0-D3(BJ)": 4.31}}, "top": {"distances_Å": {"M–X": 1.77, "M–Y": 1.8, "Y–H": 1.01, "X–H": 1.08}, "Bader_charges": {"M": 2.68, "X": -0.45, "Y": -0.39, "H": 0.08}, "other_bonds_changed": {"made": {"Si(M)–H(H)": 1}}, "gap_at_Γ_eV": {"r²SCAN+rVV10": 2.93, "PBE0-D3(BJ)": 4.33}}, "products": {"distances_Å": {"M–Y": 1.5}, "Bader_charges": {"M": 2.65, "Y": -0.67}, "Y's_neighbours_Å": "Si 1.50", "gap_at_Γ_eV": {"r²SCAN+rVV10": 2.92, "PBE0-D3(BJ)": 4.32}}, "atoms_about_M_at_the_top_Å": "Si(M) 0.00 0.00 0.00; H(H) -0.32 -1.61 -0.32; H(X) -0.42 -1.55 0.75; H(Y) -0.08 -1.29 -1.25; C 1.78 -0.39 0.63; C -0.34 1.07 -1.59; C -1.31 0.56 1.35; H 0.29 2.19 0.66; H 1.51 -0.63 1.67; H -1.09 -0.15 2.15; H 1.98 -1.38 0.20; H 0.20 0.57 -2.41; H -2.55 -1.01 -0.42; H 1.82 -1.21 -1.73; Si -2.89 0.14 0.47; H -2.62 -0.39 -2.53; H -2.26 -3.04 0.46; H 0.20 -2.59 -3.22; H -0.74 -3.83 -1.69", "rates": {"25 °C": {"log10_prefactor_per_s": 12.8, "log10_rate_once_there_per_s": -22.7, "log10_rate_at_1_bar_per_s": -37.2, "its_range_over_the_methods": [-38.9, -36.9], "free_energy_of_reaction_eV": 0.0}, "400 °C": {"log10_prefactor_per_s": 12.2, "log10_rate_once_there_per_s": -3.5, "log10_rate_at_1_bar_per_s": -12.8, "its_range_over_the_methods": [-13.6, -12.7], "free_energy_of_reaction_eV": 0.0}, "900 °C": {"log10_prefactor_per_s": 11.9, "log10_rate_once_there_per_s": 2.9, "log10_rate_at_1_bar_per_s": -4.5, "its_range_over_the_methods": [-4.9, -4.4], "free_energy_of_reaction_eV": 0.0}}}}], "run_times": ["r²SCAN+rVV10 relaxation of the film alone, in VASP, 3 runs (144 atoms): 176 to 213 s each on 16 vCPUs (AMD EPYC, Intel Xeon).", "a search for the reaction's paths with the learned potential PET-MAD and D3(BJ), 3 runs (146 atoms): 3,203 to 4,238 s each on 8 vCPUs (AMD EPYC).", "r²SCAN+rVV10 search for the saddle and its two sides, in VASP, with the learned potential PET-MAD choosing the steps, 6 runs (146 atoms): 1,431 to 2,050 s each on 16 vCPUs (AMD EPYC, Intel Xeon).", "r²SCAN+rVV10 relaxation of the products, in VASP, with the learned potential PET-MAD choosing the steps, 12 runs (144 atoms): 127 to 373 s each on 16 vCPUs (AMD EPYC, Intel Xeon).", "single points in r²SCAN+rVV10, then rev-vdW-DF2, then r²SCAN, then PBE0-D3(BJ), in VASP, 22 runs (2 to 146 atoms): 162 to 1,365 s each on 16 vCPUs (AMD EPYC, Intel Xeon).", "r²SCAN+rVV10 vibrations of the reacting atoms, by finite differences, in VASP, 24 runs (144 to 146 atoms): 419 to 2,091 s each on 16 vCPUs (AMD EPYC, Intel Xeon).", "r²SCAN+rVV10 single points with no spin, opposed spins and as a triplet, in VASP, 12 runs (144 to 146 atoms): 393 to 672 s each on 16 vCPUs (AMD EPYC, Intel Xeon).", "r²SCAN+rVV10 relaxation of the film once the gas is taken out, in VASP, with the learned potential PET-MAD choosing the steps, 6 runs (144 atoms): 140 to 400 s each on 16 vCPUs (AMD EPYC, Intel Xeon).", "r²SCAN+rVV10 relaxation and vibrations of the free gas, in VASP (2 atoms): 198 s on 16 vCPUs (AMD EPYC)."]}